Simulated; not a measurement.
{"formula": "Y2MgIrO6", "space_group": "R3", "property": "refractive index and optical absorption", "method": {"name": "r²SCAN by independent particles, moved to HSE06's gap, without excitons, local fields, phonons or spin–orbit coupling", "program": "dft", "known_error": "We have no test on magnets, and in our tests on 54 other crystals with direct gaps over 1.2 eV, it missed the refractive index measured below the gap by 3% on average."}, "notes": ["Spin–orbit coupling, which is left out, may change the gap and this spectrum.", "The onsets share the error of HSE06's gap. In our one test on a magnet of a 4d or 5d metal HSE06's gap was about 2 eV wider than the measured one, and in 44 magnetic insulators of 3d metals it missed by 0.7 eV on average.", "The remaining notes are on the crystal's structure and ground state.", "The ground state's two gaps alone don't show whether spin–orbit coupling has inverted the bands.", "The magnetic orders were compared without spin–orbit coupling, which is strong on Ir, and can change which is lowest.", "r²SCAN can choose the wrong magnetic order, or give one to a crystal that really has none."], "caution": "Some of these results are doubtful; see the notes after them.", "values": {"refractive_index_at_long_wavelengths": 2.27, "electronic_permittivity": 5.14, "refractive_index_at_589_nm": 1.94, "refractive_index_at_589_nm_by_polarisation": {"across c": 2.0, "along c": 1.8}, "birefringence_at_long_wavelengths": 0.233, "birefringence_at_589_nm": 1.242, "abbe_number": null, "onset_of_direct_absorption_at_1_per_μm_eV": 1.57, "onset_above_band_gap_eV": 0.02, "onset_of_direct_absorption_at_10_per_μm_eV": 1.71, "direct_absorption_at_589_nm_per_μm": 18, "efficiency_of_an_ideal_solar_cell_0.5_μm_thick_by_direct_absorption_percent": 25.0}, "structure": {"cell": {"a": 5.491, "c": 13.673}, "sites": [["Y", "3a", 0, 0, 0], ["Y", "3a", 0, 0, 0.4973], ["Mg", "3a", 0, 0, 0.2246], ["Ir", "3a", 0, 0, 0.718], ["O", "9b", 0.0675, 0.345, 0.7938], ["O", "9b", 0.0702, 0.7181, 0.2953]], "relaxed_in": "r²SCAN", "starting_structure": "a calculated one from the Alexandria database"}, "ground_state": {"method": "r²SCAN", "program": "dft", "energy_above_hull_meV_per_atom": 95, "magnetic_order": "antiferromagnetic"}, "notes_on_the_results": {"notes": ["Every transition is moved up by 1.29 eV, which makes the least direct gap 1.54 eV, as in HSE06. That is also its band gap.", "The transition across r²SCAN's least direct gap is forbidden or nearly so: its Kane energy 2|p|²/m is under 0.01 eV. No transition at that point up to 3.0 eV higher has a mean Kane energy of 1 eV.", "Some polarisation reaches 1 per μm at 1.55 eV, and at 1.69 eV all of them do, a spread of 0.14 eV. By axis, it is first reached at 1.56 eV across c and 1.59 eV along c.", "Up to 9 eV, the mean ε₂, smoothed by 0.1 eV, has peaks of 3.7 at 1.8 eV, 1.2 at 2.6 eV, 1.9 at 4.1 eV and 6.3 at 7.3 eV.", "Light of 589 nm lies above the direct gap, so the index there is the real part of a complex one, which we haven't tested and which can change fast with the wavelength. The mean index rises by 0.0538 from 656 to 486 nm, for an Abbe number of 16.7, which doesn't count, since the crystal absorbs at or near those wavelengths.", "Sunlight (AM1.5G) offers 27.6 mA/cm² above the band gap of 1.54 eV, of which a film 500 nm thick on a mirror, with no reflection at its front, absorbs 22.0. With only the radiative loss of a perfect absorber with that gap, a film's efficiency would be 25.0%. That is as uncertain as the absorption near the edge.", "The shift exceeds the gap that it corrects, so the strength of the absorption near the edge is uncertain. Where that absorption is strong, the index is uncertain too, even at long wavelengths. In a magnet one shift for all transitions is crude, and those within an ion's own shell, which colour many such crystals, are missing. Its magnetic order, with its orbitals, has less symmetry than the given structure, and so adds to any difference between polarisations. Domains, or warmth, would average that part out. If p, d or f levels of Ir form a band edge, spin–orbit coupling mixes them, which can brighten a weak or forbidden transition, though not one that parity forbids, and can shrink the spread between polarisations.", "The order of its spins splits polarisations that the given structure makes alike, so the spread of the onsets is unsure, and the birefringence may owe something to that order.", "HSE06 can hold up moments and open a false gap in a compound of a 4d or 5d metal that is really a metal, as many ruthenates and molybdates are.", "The remaining notes are on the crystal's structure and ground state.", "Another structure of this formula, one built by analogy with a form of Pr₂MgIrO₆, in space group P2_1/c, lies 63 meV per atom below the crystal.", "In its magnetic order, a distortion strains the crystal by up to 1.3% and shifts atoms by up to 0.04 Å, which is averaged out in the structure that is given.", "Without a U, the gap in r²SCAN of a compound with moments on an open d shell can be several times too narrow."]}, "run_times": {"this_property": ["HSE06 single point (20 atoms, 32 k-points, spin-polarised): 74 s on 16 vCPUs (Intel Xeon).", "r²SCAN single point with independent-particle optics (20 atoms, 200 k-points, 170 bands, k·p interpolation between the k-points, spin-polarised): 3.1 min on 16 vCPUs (Intel Xeon).", "r²SCAN single point with independent-particle optics (20 atoms, 200 k-points, 1 k-point for the optics, 53 empty bands, spin-polarised): 1.8 min on 16 vCPUs (Intel Xeon).", "Together these used 97 vCPU-minutes."]}}